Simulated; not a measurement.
{"formula": "Ni8N", "space_group": "Fm-3m", "property": "surface energy and work function", "of": {"face": "(1 1 0)", "termination": "half a plane of Ni, with Ni4N at 1.22 Å beneath it as cut"}, "method": {"name": "r²SCAN on a slab", "program": "dft", "known_error": "In our r²SCAN tests on four faces of Fe and Ni, work functions were 0.25 to 1.0 eV too low, and Fe's mean surface energy matched measurement; other magnets' are untested."}, "notes": ["The slab was started in the crystal's magnetic order, and no other was tried at the face.", "The surface stress is rough: in our test on one face of a metal, it went from 0.8 to 1.9 N/m with the mesh and the thickness.", "The moments are sizes, for each element's outermost atoms, however deep those lie. Each is within a sphere whose radius is about 0.4 of its atom's shortest bond, so a change in that bond at the face changes the value by that alone.", "The cut leaves half of one plane on each side, and a face that ends in a whole plane can have very different values.", "The cut breaks 66.4 Ni–Ni (2.53 to 2.60 Å) and 11.1 Ni–N (1.84 Å) bonds per nm², for the two new faces together.", "The slab is bare and stoichiometric. A learned potential (PET-OMat) chose its cut and starting positions, from which r²SCAN relaxed it. A reconstruction may have been missed, and no other thickness was tried.", "The remaining notes are on the crystal's structure and ground state.", "r²SCAN can give a metal moments that are too large, or that the real one lacks, and can choose the wrong order."], "structure": {"cell": {"a": 7.147}, "sites": [["Ni", "8c", 0.25, 0.25, 0.25], ["Ni", "24e", 0.2576, 0, 0], ["N", "4a", 0, 0, 0]], "relaxed_in": "r²SCAN", "starting_structure": "a guess, made by putting other elements into another crystal's structure, and relaxing or resizing it with learned potentials", "slab": {"atoms": 45, "thickness_A": 12.6, "surface_cell": {"a": 5.05, "b": 7.15, "gamma": 90.0}}}, "values": {"surface_energy_J_per_m2": 2.09, "work_function_eV": 4.5, "tensile_surface_stress_averaged_over_directions_N_per_m": 2.3, "outer_atoms_move_out_from_slab_middle_A": {"Ni": -0.2}, "moment_within_spheres_of_topmost_atoms_μB": {"Ni": 0.91}, "their_moment_within_spheres_in_the_crystal_μB": {"Ni": 0.34}}, "ground_state": {"method": "r²SCAN", "program": "dft", "energy_above_hull_meV_per_atom": 79, "magnetic_order": "ferromagnetic"}, "notes_on_the_results": {"notes": ["Another cut of this face gives 2.23 J/m², as the mean of its two sides.", "The remaining notes are on the crystal's structure and ground state.", "The crystal's relaxation began in space group I4/mmm with 9 atoms in the primitive cell, and ended within 0.03 Å of the higher symmetry of space group Fm-3m."]}, "run_times": {"this_property": ["The learned potential PET-OMat, first guess at the structure, which DFT may not use (9 atoms): 8 s on 4 vCPUs (AMD EPYC).", "The learned potential PET-OMat, screening and relaxations of candidate slabs, 3 runs (at most 96 atoms): from 38 s (1 face) to 2.2 min (7 faces) on 16 vCPUs (AMD EPYC), summing to 3.5 min.", "r²SCAN relaxation in a fixed cell, 5 runs (spin-polarised, cell with vacuum): from 46 s (27 atoms, 64 k-points, 4 steps) to 3.2 min (45 atoms, 48 k-points, 5 steps) on 16 vCPUs, summing to 8.9 min.", "r²SCAN single point, 6 runs (spin-polarised): from 42 s (27 atoms, 121 k-points, cell with vacuum) to 5.8 min (45 atoms, 88 k-points, cell with vacuum) on 16 vCPUs, summing to 22 min.", "r²SCAN single point, 3 runs (9 atoms, spin-polarised): from 2.6 min (2,299 k-points) to 10 min (2,288 k-points) on 4 vCPUs (Intel Xeon), summing to 18 min.", "Together these used 10 vCPU-hours.", "These runs were for 5 cuts of its faces together."]}}